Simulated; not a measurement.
{"formula": "Eu3InP3", "space_group": "Pnma", "property": "magnetic moments under pressure", "method": {"name": "r²SCAN+rVV10, from cells of slightly less and more volume with the shape and atoms relaxed, at 0 K", "program": "dft", "known_error": "In our tests of r²SCAN on three strongly magnetic metals, the net moment's fall with pressure was within 12% of the measured one in two of them, but three times too small in YFe₂, and in 29 crystals whose d ln m/d ln V was 1 or more, another meta-GGA found no magnetic order in half, and typically differed by a factor of two in the rest."}, "notes": ["The remaining notes are on the crystal's structure and ground state.", "r²SCAN can make the volume of a compound of divalent Eu 5% too small."], "caution": "The crystal's structure or ground state is in some doubt; see the notes after the results.", "structure": {"cell": {"a": 12.54, "b": 4.23, "c": 13.331}, "sites": [["Eu", "4c", 0.0743, 0.25, 0.1078], ["Eu", "4c", 0.2748, 0.25, 0.2969], ["Eu", "4c", 0.3562, 0.25, 0.0053], ["In", "4c", 0.0493, 0.25, 0.6989], ["P", "4c", 0.052, 0.25, 0.3613], ["P", "4c", 0.0941, 0.25, 0.8884], ["P", "4c", 0.2461, 0.25, 0.6293]], "relaxed_in": "r²SCAN+rVV10", "starting_structure": "a measured one from the Crystallography Open Database"}, "values": {"log_moment_slope_with_log_volume": 0.01, "hydrostatic_bulk_modulus_GPa": 48.6}, "ground_state": {"method": "r²SCAN+rVV10", "program": "dft", "energy_above_hull_meV_per_atom": 20, "magnetic_order": "ferromagnetic"}, "notes_on_the_results": {"notes": ["With 2% less and more volume (steps of 0.02 in ln V), and the shape and atoms relaxed, in the same magnetic order, the pressure changes by +1.02 and −0.93 GPa, which is a bulk modulus of 48.6 GPa. Each 1% of volume changes a by 0.36%, b by 0.19% and c by 0.45%.", "The integral of the spin density's size, which is 3.07 μB per atom, changes by −0.01% when squeezed and by +0.01% when stretched, so d ln m/d ln V is 0.01. The net moment changes by −0.003 and +0.003 μB per formula unit.", "The remaining notes are on the crystal's structure and ground state.", "r²SCAN puts europium's filled 4f states too high, which often closes a gap, and then makes its magnetic order unreliable. In that functional the crystal's electrons nearly fill whole bands, so the real one may well be a semiconductor.", "r²SCAN+rVV10 can choose the wrong magnetic order in a metal."]}, "run_times": {"this_property": ["r²SCAN+rVV10 relaxation in a fixed cell, 6 runs (28 atoms, 144 k-points, spin-polarised): from 76 s (3 steps) to 8.4 min (4 steps) on 16 vCPUs, summing to 31 min."]}}